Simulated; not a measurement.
{"formula": "C6H9Br2IN2", "space_group": "P-1", "property": "refractive index and optical absorption", "method": {"name": "r²SCAN+rVV10 by independent particles, moved to HSE06's gap, without excitons, local fields, phonons or spin–orbit coupling", "program": "dft", "known_error": "In our tests on three crystals of molecules or rare-gas atoms the refractive index was 6 to 9% too high, partly because their relaxed cells are denser than the measured ones."}, "notes": ["Local fields, which are strong in a molecule or a molecular ion, would lower the index most along its bonds, and can halve the birefringence. If p, d or f levels of I form a band edge, spin–orbit coupling mixes them, which can brighten a weak or forbidden transition, though not one that parity forbids, and can shrink the spread between polarisations.", "The onsets rest on HSE06's gap, which is too narrow in such crystals, and leave out excitons, which lower a real edge and so take back much of that error, or reverse it. In our two tests, that gap lay 0.3 and 0.4 eV above the measured edge of absorption.", "Coordinates of k are in the reciprocal axes of the conventional cell.", "The remaining notes are on the crystal's structure and ground state.", "In a crystal of molecules, the gap in r²SCAN+rVV10 was typically 35 to 45% narrower than by G₀W₀ in our tests.", "With spin–orbit coupling a gap in r²SCAN+rVV10 is usually too narrow, so it needn't be nearer the real one than the gap without."], "caution": "Some of these results are doubtful; see the notes after them.", "values": {"refractive_index_at_long_wavelengths": 1.98, "electronic_permittivity": 3.94, "refractive_index_at_589_nm": 2.1, "refractive_index_at_589_nm_by_polarisation": {"at 23° from c": 1.84, "at 10° from a": 1.93, "at 19° from b": 2.48}, "birefringence_at_long_wavelengths": 0.477, "birefringence_at_589_nm": 0.642, "abbe_number": 9.7, "onset_of_direct_absorption_at_1_per_μm_eV": 3.12, "onset_above_band_gap_eV": 0.11, "onset_of_direct_absorption_at_10_per_μm_eV": 3.33, "direct_absorption_at_589_nm_per_μm": 0, "efficiency_of_an_ideal_solar_cell_0.5_μm_thick_by_direct_absorption_percent": 3.2}, "structure": {"cell": {"a": 8.101, "b": 8.362, "c": 9.243, "alpha": 107.75, "beta": 116.44, "gamma": 97.65}, "sites": [["C", "2i", 0.0587, 0.2049, 0.4074], ["C", "2i", 0.0814, 0.7247, 0.5827], ["C", "2i", 0.0892, 0.6789, 0.4267], ["C", "2i", 0.1833, 0.2218, 0.6987], ["C", "2i", 0.1954, 0.1749, 0.5493], ["C", "2i", 0.3473, 0.0972, 0.5387], ["H", "2i", 0.0391, 0.3213, 0.8209], ["H", "2i", 0.064, 0.171, 0.2867], ["H", "2i", 0.187, 0.703, 0.6925], ["H", "2i", 0.2145, 0.5627, 0.2895], ["H", "2i", 0.281, 0.207, 0.8167], ["H", "2i", 0.2856, -0.0168, 0.4128], ["H", "2i", 0.3166, 0.5848, 0.5068], ["H", "2i", 0.4605, 0.193, 0.5469], ["H", "2i", 0.4167, 0.0561, 0.6465], ["N", "2i", 0.0452, 0.2925, 0.708], ["N", "2i", 0.2233, 0.6131, 0.408], ["I", "2i", 0.3014, 0.0617, 0.1002], ["Br", "2i", 0.1492, 0.7129, 0.0242], ["Br", "2i", 0.456, 0.4086, 0.1905]], "relaxed_in": "r²SCAN+rVV10", "starting_structure": "a measured one from the Crystallography Open Database"}, "ground_state": {"method": "r²SCAN+rVV10", "program": "dft", "energy_above_hull_meV_per_atom": 185, "magnetic_order": "none"}, "notes_on_the_results": {"notes": ["Every transition is moved up by 0.77 eV, which makes the least direct gap 3.10 eV, as in HSE06. The band gap in HSE06 is 3.00 eV, and without phonons nothing is absorbed between the two.", "The transition across r²SCAN+rVV10's least direct gap, at the zone-boundary point k = (0, 0.5, −0.5), is forbidden or nearly so: its Kane energy 2|p|²/m is under 0.01 eV. The first transition at that point whose mean Kane energy is 1 eV or more lies 0.52 eV higher.", "Some polarisation reaches 1 per μm at 3.10 eV, and at 3.84 eV all of them do, a spread of 0.73 eV. The first polarisation lies at 38° from b and the last at 21° from c, 88° apart.", "Up to 10 eV, the mean ε₂, smoothed by 0.1 eV, has 5 peaks, of which the lowest in energy and the most prominent are 1.8 at 3.5 eV, 11 at 4.2 eV, 3.9 at 5.1 eV and 1.7 at 7.7 eV.", "Sunlight (AM1.5G) offers 1.8 mA/cm² above the band gap of 3.00 eV, of which a film 500 nm thick on a mirror, with no reflection at its front, absorbs 1.3 by direct transitions. With only the radiative loss of a perfect absorber with that gap, a film's efficiency would be 3.2%.", "Spin–orbit coupling, which is left out, narrows the least direct gap by 0.14 eV, and may move the onsets by as much.", "The remaining notes are on the crystal's structure and ground state.", "Its volume ends 7% smaller than in the measured structure from which it began. The calculation leaves out thermal and zero-point expansion."]}, "run_times": {"this_property": ["HSE06 single point with band energies (40 atoms, 3×3×3 k-mesh, bands at 8 k-points): 51 s on 32 vCPUs (Intel Xeon).", "r²SCAN+rVV10 single point with independent-particle optics (40 atoms, 36 k-points, 186 bands, k·p interpolation between the k-points): 30 s on 16 vCPUs (AMD EPYC).", "r²SCAN+rVV10 single point with independent-particle optics (40 atoms, 36 k-points, 1 k-point for the optics, 55 empty bands): 54 s on 16 vCPUs (Intel Xeon).", "Together these used 50 vCPU-minutes."]}}